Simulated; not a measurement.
{"formula": "C3H6N2O4", "space_group": "P2_1/c", "property": "band gap", "method": {"name": "HSE06, without phonons or spin–orbit coupling, but for the values that name the coupling", "program": "dft", "known_error": "In our tests on crystals of molecules or rare-gas atoms, HSE06's gap was 2 to 4.6 eV narrower than our G₀W₀'s and 3.8 narrower than one measured band gap, though 0.3 above one edge of absorption."}, "notes": ["HSE06's band edges were sought on its k-mesh, at points where the ground state's bands lie at or near their edges, and where its own levels pointed to a narrower gap. So a place that symmetry doesn't fix is usually taken from those bands, and is only rough.", "Coordinates of k are in the reciprocal axes of the conventional cell."], "values": {"band_gap_eV": 5.54, "gap_type": "direct", "valence_top_at": "near k = (0, 0.37, 0)", "conduction_bottom_at": "near k = (0, 0.37, 0)", "least_direct_gap_eV": 5.54, "band_gap_with_spin_orbit_eV": 5.54}, "structure": {"cell": {"a": 9.84, "b": 5.827, "c": 9.382, "beta": 104.42}, "sites": [["C", "4e", 0.0637, 0.1981, 0.35], ["C", "4e", 0.1741, 0.2012, 0.2646], ["C", "4e", 0.4211, 0.215, 0.3177], ["H", "4e", 0.0399, 0.6993, 0.2265], ["H", "4e", 0.0728, 0.1515, 0.9211], ["H", "4e", 0.0729, 0.0434, 0.4173], ["H", "4e", 0.1701, 0.1445, 0.6982], ["H", "4e", 0.1693, 0.0502, 0.195], ["H", "4e", 0.473, 0.7363, 0.4589], ["O", "4e", 0.2387, 0.6951, 0.4665], ["O", "4e", 0.3038, 0.705, 0.1965], ["O", "4e", 0.3101, 0.1995, 0.3723], ["O", "4e", 0.4211, 0.2119, 0.1887], ["N", "4e", 0.3263, 0.75, 0.0777], ["N", "4e", 0.4618, 0.7372, 0.0634]], "relaxed_in": "r²SCAN+rVV10", "starting_structure": "a measured one from the Crystallography Open Database"}, "ground_state": {"method": "r²SCAN+rVV10", "program": "dft", "energy_above_hull_meV_per_atom": 425, "band_gap_eV": 4.14, "magnetic_order": "none"}, "notes_on_the_results": {"notes": ["The conduction bands are as low at a point near k = (0.5, 0.3, 0), to within 0.01 eV.", "Spin–orbit coupling doesn't change the gap in r²SCAN on this structure, and so is taken not to change HSE06's.", "The remaining notes are on the crystal's structure and ground state.", "Its volume ends 6% smaller than in the measured structure from which it began. The calculation leaves out thermal and zero-point expansion."]}, "run_times": {"this_property": ["HSE06 single point with band energies (60 atoms, 12 k-points, bands at 8 k-points): 41 s on 16 vCPUs (Intel Xeon).", "r²SCAN single point, 2 runs (60 atoms): 8 s (80 k-points) and 9 s (16 k-points) on 16 vCPUs.", "r²SCAN single point with band energies, 3 runs (60 atoms, 16 k-points): from 6 s (bands at 20 k-points) to 31 s (bands at 74 k-points) on 16 vCPUs, summing to 52 s.", "r²SCAN+SOC single point with band energies (60 atoms, 16 k-points, with a search for the band edges over many further k-points): 15 s on 16 vCPUs (AMD EPYC).", "Together these used 33 vCPU-minutes.", "Of these, the runs added for a study of the band edges with spin–orbit coupling (methods run: r²SCAN, r²SCAN+SOC) used 22 vCPU-minutes.", "A calculation may also rest on runs that weren't added for it."]}}